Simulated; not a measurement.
{"formula": "BaAgSb", "space_group": "P-6m2", "property": "dielectric response", "method": {"name": "r²SCAN perturbation theory for the field, and r²SCAN+rVV10 finite displacements for the vibrations, at 0 K", "program": "dft", "known_error": "In our tests against measurements, in r²SCAN, electronic permittivities over 5, in transition metals' compounds, were typically 16% too high (12 crystals), and static ones under 20 in those compounds were 13% off (10, mostly measured at room temperature)."}, "notes": ["The indices and the reflectance, at normal incidence, hold well below the gap and above the vibrations, and the polarisability is by Clausius and Mossotti's relation. A single permittivity is a mean over directions, and the single index and the reflectance follow from the mean electronic permittivity. The principal indices are listed lowest first, and the birefringence is their spread.", "Tensors have x along a and y in the plane of a and b, and a Born tensor is that of the atom at its site's listed position, with a row for each direction of the field. An element's sites are numbered in the structure's order.", "The listed frequencies are harmonic, at Γ and transverse, with each degenerate set given once. Stability away from Γ wasn't calculated.", "The static permittivity is for a cell that keeps its shape, so it leaves out any part from a piezoelectric strain.", "The remaining notes are on the crystal's structure and ground state.", "With spin–orbit coupling a gap in r²SCAN+rVV10 is usually too narrow, so it needn't be nearer the real one than the gap without."], "caution": "Some of these results are doubtful; see the notes after them.", "structure": {"cell": {"a": 4.827, "c": 13.933}, "sites": [["Ba", "1a", 0, 0, 0], ["Ba", "2g", 0, 0, 0.3345], ["Ag", "1d", "1/3", "2/3", 0.5], ["Ag", "2i", "2/3", "1/3", 0.167], ["Sb", "1f", "2/3", "1/3", 0.5], ["Sb", "2h", "1/3", "2/3", 0.1696]], "relaxed_in": "r²SCAN+rVV10", "starting_structure": "a calculated one from the Alexandria database"}, "values": {"static_permittivity": 19.2, "electronic_permittivity": 12.4, "ionic_permittivity": 6.76, "refractive_index": 3.52, "principal_refractive_indices": [2.955, 3.778, 3.778], "birefringence": 0.822, "reflectance_below_the_gap": 0.311, "electronic_polarisability_Å3_per_formula_unit": 17.7, "static_permittivity_tensor": [[19.9, 0, 0], [0, 19.9, 0], [0, 0, 17.8]], "electronic_permittivity_tensor": [[14.3, 0, 0], [0, 14.3, 0], [0, 0, 8.73]], "born_charges_e": [{"site": "Ba1", "mean": 2.56, "tensor": [[2.18, 0, 0], [0, 2.18, 0], [0, 0, 3.33]]}, {"site": "Ba2", "mean": 2.62, "tensor": [[2.43, 0, 0], [0, 2.43, 0], [0, 0, 2.99]]}, {"site": "Ag1", "mean": 0.61, "tensor": [[0.98, 0, 0], [0, 0.98, 0], [0, 0, -0.13]]}, {"site": "Ag2", "mean": 0.54, "tensor": [[1.04, 0, 0], [0, 1.04, 0], [0, 0, -0.45]]}, {"site": "Sb1", "mean": -3.2, "tensor": [[-3.39, 0, 0], [0, -3.39, 0], [0, 0, -2.82]]}, {"site": "Sb2", "mean": -3.15, "tensor": [[-3.36, 0, 0], [0, -3.36, 0], [0, 0, -2.72]]}], "infrared_active_frequencies_cm-1": [46, 57, 63, 75, 77, 86, 96, 123, 148, 150], "permittivity_that_each_adds": [0.0, 0.08, 0.7, 0.06, 0.0, 2.16, 2.23, 0.0, 1.5, 0.04], "other_optical_frequencies_cm-1": [42, 59, 77, 80, 122, 147], "highest_polar_longitudinal_frequency_cm-1": 160}, "ground_state": {"method": "r²SCAN+rVV10", "program": "dft", "energy_above_hull_meV_per_atom": 11, "magnetic_order": "none"}, "notes_on_the_results": {"notes": ["The least direct gap is only 0.59 eV in r²SCAN+rVV10, whose gaps are usually too narrow, so the electronic permittivity and the figures that grow with it may be too large. In our tests r²SCAN's ε∞ was 7% above measurement in GaAs, but 29% in Cu₂O, whose band edge has d states.", "Of the 6.76 that the ions add to the mean permittivity, 2.23 comes from the vibration at 96 cm⁻¹ (kinetic energy 62% Ba, 23% Sb and 15% Ag), 2.16 from that at 86 cm⁻¹ (62% Ba, 25% Ag and 13% Sb) and 1.50 from that at 148 cm⁻¹ (54% Sb and 45% Ag). The lowest vibration that adds 0.1 or more is at 63 cm⁻¹ (55% Ag and 43% Sb), and adds 0.70. The polar vibrations' mean frequency, weighted by what each adds and taken over inverse squares, is 92 cm⁻¹.", "The lowest optical vibration's kinetic energy is 37% Ag, 36% Sb and 28% Ba, and the highest one's 55% Sb and 45% Ag.", "Spin–orbit coupling more than halves the gap in r²SCAN+rVV10, so these values, which leave it out, may be far off.", "With so narrow a gap the electronic permittivity can be far off.", "The remaining notes are on the crystal's structure and ground state.", "The crystal lies 11 meV per atom above another structure of this formula, one from the Materials Project in space group P6_3/mmc.", "In r²SCAN+rVV10, a gap as narrow as this crystal's is often half the real one, or less."]}, "run_times": {"this_property": ["r²SCAN+rVV10 finite-difference Γ-point phonons with their ground state (9 atoms, 192 k-points): 2.2 min on 16 vCPUs (AMD EPYC).", "r²SCAN DFPT permittivity and Born charges with their ground state (9 atoms, 192 k-points, 300-point k-mesh for the density and further k-points of its own for the field's response): 2.6 min on 16 vCPUs (Intel Xeon).", "Together these used 78 vCPU-minutes."]}}